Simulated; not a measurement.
{"formula": "MnCo5", "space_group": "Cmmm", "property": "Bader charges", "method": {"name": "r²SCAN, with Bader's analysis of the density", "program": "our DFT code", "known_error": "In our tests on over 100 crystals, our DFT code's and VASP's mean charges of an element differed by 0.01 e in the median, and by about 0.3 e at most, in perchlorates, where our DFT code's match a calculation with all the electrons."}, "notes": ["A Bader charge is not an oxidation state: in a salt it's usually smaller, and in an alloy it also counts how the atoms share the space.", "Our own script averages the atoms' charges, and gives any maximum of the density on a bond between two like atoms of a non-metal or metalloid to those atoms.", "Electrons between the atoms, as in an electride, count as an atom's unless the density has a maximum there.", "The remaining notes are on the crystal's structure and ground state.", "r²SCAN puts the magnetic metals Cr, Fe and Co too low in energy beside many of their compounds, so one that has been made can seem unstable, most of all where that element is among its competing phases.", "r²SCAN can give a metal moments that are too large, or that the real one lacks, and can choose the wrong order."], "values": {"mean_charges_e": {"Mn": 0.5, "Co": -0.1}, "mean_basin_volumes_Å3": {"Mn": 10.7, "Co": 11.4}}, "structure": {"cell": {"a": 3.591, "b": 10.524, "c": 3.594}, "sites": [["Mn", "2a", 0, 0, 0], ["Co", "2c", 0.5, 0, 0.5], ["Co", "4i", 0, 0.3265, 0], ["Co", "4j", 0, 0.1716, 0.5]], "relaxed_in": "r²SCAN", "starting_structure": "a calculated one from the Alexandria database"}, "ground_state": {"method": "r²SCAN", "program": "our DFT code", "energy_above_hull_meV_per_atom": 76, "magnetic_order": "ferromagnetic"}, "run_times": {"this_property": ["Our DFT code, r²SCAN single point with Bader charges (6 atoms, 1,344 k-points, spin-polarised): 2.0 min on 4 vCPUs (AMD EPYC)."]}}